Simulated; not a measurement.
{"formula": "BaCa2Mg2Ga2", "space_group": "R-3m", "property": "plasma frequency and Fermi velocity", "method": {"name": "r²SCAN", "program": "The DFT code and BoltzTraP2 26.3.1", "known_error": "In our tests on 28 metals, its plasma frequencies missed the measured ones by 13% in the median and were mostly too high, most of all in the magnets Fe and FeSn, at 1.7 and 2.6 times the measured."}, "notes": ["BoltzTraP2 interpolated the bands from 319 irreducible k-points. The sums over the Fermi surface are at 300 K, without spin–orbit coupling. The plasma frequency is Drude's, unscreened. All electrons are taken to have one mean free path λ, which isn't calculated. Correlations that make electrons heavier are left out."], "structure": {"cell": {"a": 4.929, "c": 29.979}, "sites": [["Ba", "3a", 0, 0, 0], ["Ca", "6c", 0, 0, 0.1326], ["Mg", "6c", 0, 0, 0.4163], ["Ga", "6c", 0, 0, 0.2458]], "relaxed_in": "r²SCAN", "starting_structure": "a calculated one from the Alexandria database"}, "values": {"plasma_frequency_eV": 1.98, "rms_fermi_velocity_1e5_m_per_s": 3.55, "resistivity_times_mean_free_path_1e-16_ohm_m2": 49.7, "lowest_plasma_frequency_eV": 1.79, "highest_plasma_frequency_eV": 2.07, "resistivity_times_mean_free_path_along_best_axis_1e-16_ohm_m2": 44.3, "resistivity_times_mean_free_path_along_worst_axis_1e-16_ohm_m2": 65.6}, "ground_state": {"method": "r²SCAN", "program": "dft", "energy_above_hull_meV_per_atom": 35, "magnetic_order": "none"}, "notes_on_the_results": {"notes": ["The plasma frequency is 2.07 eV in the ab plane and 1.79 along c, with a root mean square of 1.98. On their own k-mesh, these sums have 0.36 states per eV and atom at the Fermi level.", "The resistivity times λ is 44.3 × 10⁻¹⁶ Ω m² in the ab plane and 65.6 along c, with a harmonic mean of 49.7."]}, "run_times": {"this_property": ["r²SCAN single point with band energies (7 atoms, 256 k-points, bands at 49 k-points): 15 s on 4 vCPUs (AMD EPYC).", "r²SCAN single point with band energies, 4 runs (7 atoms, 256 k-points): from 9 s (bands at 132 k-points) to 14 s (bands at 320 k-points) on 16 vCPUs (AMD EPYC), summing to 45 s.", "BoltzTraP2, band interpolation and Boltzmann transport, 3 runs (7 atoms, 6 bands): from 3 s (49 irreducible k-points) to 3 s (319 irreducible k-points) on 4 vCPUs (Intel Xeon), summing to 9 s.", "Together these used 14 vCPU-minutes."]}}